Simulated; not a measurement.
{"formula": "Sr2Pt3Zn5", "space_group": "Ibam", "property": "electric field gradients and quadrupole couplings", "method": {"name": "r²SCAN", "program": "dft", "known_error": "These runs use's own PAW data, which differ from the ground state's."}, "notes": ["The gradients are for atoms at rest. Vzz is the tensor's principal value of largest size. A coupling is the size of eQVzz/h, for the isotope's tabulated quadrupole moment Q (Stone, IAEA, INDC(NDS)-0833, 2021). A site's number counts its element's sites in the structure's order.", "Spin–orbit coupling is left out, which can move the gradients at and beside Pt. In our tests it moved some heavy elements' by next to nothing, and Bi's in Bi₂Se₃ by over half."], "caution": "Some of these results are doubtful; see the notes after them.", "values": {"sites": {"Sr": {"Vzz_1e21_V_per_m2": 2.33, "asymmetry": 0.27, "isotope": "87Sr", "quadrupole_coupling_size_MHz": 17.2, "highest_NQR_line_MHz": 2.84}, "Pt1": {"Vzz_1e21_V_per_m2": 11.4, "asymmetry": 0.27, "Vzz_axis": "along a"}, "Pt2": {"Vzz_1e21_V_per_m2": -11.9, "asymmetry": 0.73, "Vzz_axis": "towards a neighbouring Zn"}, "Zn1": {"Vzz_1e21_V_per_m2": 2.48, "asymmetry": 0.08, "isotope": "67Zn", "quadrupole_coupling_size_MHz": 7.32, "highest_NQR_line_MHz": 2.19}, "Zn2": {"Vzz_1e21_V_per_m2": 4.8, "asymmetry": 0.72, "isotope": "67Zn", "quadrupole_coupling_size_MHz": 14.2, "highest_NQR_line_MHz": 3.93}, "Zn3": {"Vzz_1e21_V_per_m2": -8.34, "asymmetry": 0.54, "isotope": "67Zn", "quadrupole_coupling_size_MHz": 24.6, "highest_NQR_line_MHz": 7.02}}}, "structure": {"cell": {"a": 10.549, "b": 12.306, "c": 6.017}, "sites": [["Sr", "8j", 0.2353, 0.3704, 0], ["Pt", "4a", 0, 0, 0.25], ["Pt", "8j", 0.1163, 0.6364, 0], ["Zn", "4b", 0.5, 0, 0.25], ["Zn", "8g", 0, 0.2254, 0.25], ["Zn", "8j", 0.1483, 0.1088, 0]], "relaxed_in": "r²SCAN", "starting_structure": "a calculated one from the Alexandria database"}, "ground_state": {"method": "r²SCAN", "program": "dft", "energy_above_hull_meV_per_atom": 37, "magnetic_order": "none"}, "notes_on_the_results": {"notes": ["By Löwdin's projections in the DFT code, Pt1's d orbitals hold 9.29 electrons, and dxy + dx²−y² − (dxz + dyz)/2 − dz² is −0.05, with z along the axis of Vzz; Pt2's d orbitals hold 9.34 electrons, and dxy + dx²−y² − (dxz + dyz)/2 − dz² is +0.01, with z along the axis of Vzz. These counts move charge from anions to cations, so they compare only between sites with like neighbours, and to about 0.03 electron. A positive imbalance makes Vzz more positive, but uneven p orbitals, which aren't counted, often outweigh it.", "The gradient at Pt1 and Pt2 is what is left of large parts that cancel.", "At Sr, Zn1, Zn2 and Zn3, a coarser mesh of k-points may change the gradient by up to a quarter, or by 0.04 × 10²¹ V/m² where it is small.", "We haven't compared a gradient at Pt1 and Pt2 with measurement, so the known error doesn't cover it."]}, "run_times": {"this_property": ["r²SCAN single point with electric field gradients (20 atoms, 540 k-points): 2.3 min on 4 vCPUs (Intel Xeon).", "r²SCAN single point with electric field gradients on a coarser k-mesh as a check (20 atoms, 256 k-points): 80 s on 4 vCPUs (Intel Xeon).", "r²SCAN single point (20 atoms, 256 k-points): 38 s on 16 vCPUs (Intel Xeon).", "Together these used 25 vCPU-minutes."]}}